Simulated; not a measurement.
{"formula": "CaNi2RhB", "space_group": "P4/mmm", "property": "orbital make-up of the electronic states", "method": {"name": "r²SCAN, with Löwdin's projections of the states", "program": "our DFT code", "known_error": "In our tests on 61 crystals, our DFT code and VASP agreed within 0.05 eV on a centre and 1 point on a share nine times in ten, but another choice of orbitals often changes a share by 10 to 60% of itself, and typically moves a centre by 0.1 eV, or by 0.3 for an early metal's d and 0.7 for a metal's p."}, "notes": ["Our DFT code projects the states on free atoms' orbitals, made orthogonal by Löwdin's method, and our own script averages over energy, so counts and shares are approximate.", "A shell's centre is the mean energy of the middle 80% of its filled states, over all its element's atoms, and its marks are the means around their 10% and 90% points. Its count includes its share of the bonds, so a formally empty shell has one too.", "Energies are from the Fermi level, and states are counted down to −12 eV, or −17 for B 2p. A shell may have gaps between its marks, so its centre is a mean and needn't be a level. Weight in a distant band can pull a mark far out, and the centre too.", "Densities of states are of both spins, and are converged to about 5%, except beside narrow peaks and in dips. Those at the Fermi level are averaged over about 0.1 eV, so beside a steep edge they take in its tail.", "The rest of the states lies in shells that aren't named, such as most elements' outer s, or in no orbital, as between the atoms. Most metals' empty p shells aren't projected on, so their neighbours' counts and shares take in part of that weight.", "The empty d shell of Ca is projected on for the shares, and not for the counts.", "The d shell of Ca is wide enough to take in part of the neighbours' states, so its weight at the Fermi level can be too high."], "structure": {"cell": {"a": 3.979, "c": 4.135}, "sites": [["Ca", "1a", 0, 0, 0], ["Ni", "2e", 0, 0.5, 0.5], ["Rh", "1c", 0.5, 0.5, 0], ["B", "1d", 0.5, 0.5, 0.5]], "relaxed_in": "r²SCAN", "starting_structure": "a calculated one from the Alexandria database"}, "values": {"filled_shells": {"Ni 3d": {"electrons_per_atom": 8.9, "centre_eV": -1.9, "lower_mark_eV": -3.6, "upper_mark_eV": -0.9}, "Rh 4d": {"electrons_per_atom": 8.5, "centre_eV": -2.73, "lower_mark_eV": -5.1, "upper_mark_eV": -1.1}, "B 2p": {"electrons_per_atom": 2.8, "centre_eV": -4.38, "lower_mark_eV": -5.9, "upper_mark_eV": -1.8}}, "states_at_the_fermi_level_per_eV_per_atom": 0.1, "mean_states_per_eV_per_atom_in_ranges_from_the_fermi_level": {"−1.5 to 0 eV": 1.17, "−0.3 to 0 eV": 0.075, "0 to 0.3 eV": 0.23, "0 to 1.5 eV": 0.44}, "shares_at_the_fermi_level_percent": {"Ni 3d": 44, "B 2p": 17, "Rh 4d": 15, "Ca 3d": 4, "the rest": 21}, "states_at_the_fermi_level_per_eV_per_atom_of_its_element": {"Ca 3d": 0.019, "Ni 3d": 0.11, "Rh 4d": 0.074, "B 2p": 0.084}}, "ground_state": {"method": "r²SCAN", "program": "our DFT code", "energy_above_hull_meV_per_atom": 73, "magnetic_order": "none"}, "notes_on_the_results": {"notes": ["Within 1.5 eV of the Fermi level the density of states, per eV and atom and averaged over about 0.1 eV, is highest (2.65) at −1.25 eV. Within 1.5 eV of the Fermi level it is lowest (0.074) at −0.15 eV."]}, "run_times": {"this_property": ["Our DFT code, r²SCAN single point with density of states, 2 runs (5 atoms, 9×9×9 k-mesh, 4,624-point k-mesh for the density of states): 22 to 23 s each on 4 vCPUs (AMD EPYC).", "Of these, the runs added for the analysis of the shells (methods run: r²SCAN) used 88 vCPU-seconds.", "Of these, the runs added for the analysis of the Fermi level (methods run: r²SCAN) used 92 vCPU-seconds.", "A calculation may also rest on runs that weren't added for it."]}}